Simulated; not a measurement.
{"formula": "BaRu4B4", "space_group": "P4_2/n", "property": "Bader charges", "method": {"name": "r²SCAN, with Bader's analysis of the density", "program": "our DFT code", "known_error": "In our tests on over 100 crystals, our DFT code's and VASP's mean charges of an element differed by 0.01 e in the median, and by about 0.3 e at most, in perchlorates, where our DFT code's match a calculation with all the electrons."}, "notes": ["A Bader charge is not an oxidation state: in a salt it's usually smaller, and in an alloy it also counts how the atoms share the space.", "Our own script averages the atoms' charges, and gives any maximum of the density on a bond between two like atoms of a non-metal or metalloid to those atoms.", "Electrons between the atoms, as in an electride, count as an atom's unless the density has a maximum there."], "values": {"mean_charges_e": {"Ba": 1.23, "Ru": -0.08, "B": -0.23}, "mean_basin_volumes_Å3": {"Ba": 21.4, "Ru": 15.3, "B": 8.8}}, "structure": {"origin_choice": 2, "cell": {"a": 7.696, "c": 3.973}, "sites": [["Ba", "2a", 0.25, 0.25, 0.25], ["Ru", "8g", 0.1058, 0.644, 0.1424], ["B", "8g", 0.0387, 0.9169, 0.1428]], "relaxed_in": "r²SCAN", "starting_structure": "a calculated one from the Alexandria database"}, "ground_state": {"method": "r²SCAN", "program": "our DFT code", "energy_above_hull_meV_per_atom": 74, "magnetic_order": "none"}, "run_times": {"this_property": ["Our DFT code, r²SCAN single point with Bader charges (18 atoms, 400 k-points): 18 s on 16 vCPUs (AMD EPYC)."]}}